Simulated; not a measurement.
{"formula": "C4H8Cl2O", "space_group": "C2/c", "property": "electric field gradients and quadrupole couplings", "method": {"name": "r²SCAN+rVV10", "program": "dft", "known_error": "In our tests on 74 crystals, 83 quadrupole couplings of various elements lay typically 10% from the measured ones, and within 25% four times in five, though small ones can be far off."}, "notes": ["The gradients are for atoms at rest. Vzz is the tensor's principal value of largest size. A coupling is the size of eQVzz/h, for the isotope's tabulated quadrupole moment Q (Stone, IAEA, INDC(NDS)-0833, 2021). A site's number counts its element's sites in the structure's order.", "Our tests had no ²H. Where water or a CH₃, NH₃ or NH₄ group turns, a measured coupling is an average, and can be far smaller.", "The remaining notes are on the crystal's structure and ground state.", "In a crystal of molecules, the gap in r²SCAN+rVV10 was typically 35 to 45% narrower than by G₀W₀ in our tests."], "caution": "Some of these results are doubtful; see the notes after them.", "structure": {"cell": {"a": 13.864, "b": 8.218, "c": 13.059, "beta": 114.98}, "sites": [["C", "8f", 0.0182, 0.0261, 0.3801], ["C", "8f", 0.0685, 0.1385, 0.9059], ["C", "8f", 0.0896, 0.1689, 0.4305], ["C", "8f", 0.1998, 0.3941, 0.2376], ["H", "8f", 0.0098, 0.2346, 0.8694], ["H", "8f", 0.0485, 0.283, 0.397], ["H", "8f", 0.1113, 0.1548, 0.9972], ["H", "8f", 0.1286, 0.145, 0.8724], ["H", "8f", 0.1158, 0.1665, 0.5222], ["H", "8f", 0.1615, 0.1592, 0.4161], ["H", "8f", 0.1554, 0.282, 0.2291], ["H", "8f", 0.2147, 0.1224, 0.7285], ["O", "8f", 0.0771, 0.0438, 0.1785], ["Cl", "8f", 0.158, 0.4808, 0.1006], ["Cl", "8f", 0.1739, 0.4717, 0.8299]], "relaxed_in": "r²SCAN+rVV10", "starting_structure": "a measured one from the Crystallography Open Database"}, "values": {"sites": {"C1": {"Vzz_1e21_V_per_m2": 5.8, "asymmetry": 0.19}, "C2": {"Vzz_1e21_V_per_m2": 0.62, "asymmetry": 0.73}, "C3": {"Vzz_1e21_V_per_m2": -0.55, "asymmetry": 0.94}, "C4": {"Vzz_1e21_V_per_m2": -5.25, "asymmetry": 0.71}, "H1": {"Vzz_1e21_V_per_m2": 2.8, "asymmetry": 0.03, "isotope": "2H", "quadrupole_coupling_size_MHz": 0.193, "highest_NQR_line_MHz": 0.146}, "H2": {"Vzz_1e21_V_per_m2": 2.82, "asymmetry": 0.03, "isotope": "2H", "quadrupole_coupling_size_MHz": 0.195, "highest_NQR_line_MHz": 0.148}, "H3": {"Vzz_1e21_V_per_m2": 2.75, "asymmetry": 0.03, "isotope": "2H", "quadrupole_coupling_size_MHz": 0.19, "highest_NQR_line_MHz": 0.144}, "H4": {"Vzz_1e21_V_per_m2": 2.77, "asymmetry": 0.04, "isotope": "2H", "quadrupole_coupling_size_MHz": 0.192, "highest_NQR_line_MHz": 0.146}, "H5": {"Vzz_1e21_V_per_m2": 2.79, "asymmetry": 0.03, "isotope": "2H", "quadrupole_coupling_size_MHz": 0.193, "highest_NQR_line_MHz": 0.146}, "H6": {"Vzz_1e21_V_per_m2": 2.77, "asymmetry": 0.03, "isotope": "2H", "quadrupole_coupling_size_MHz": 0.192, "highest_NQR_line_MHz": 0.145}, "H7": {"Vzz_1e21_V_per_m2": 2.54, "asymmetry": 0.04, "isotope": "2H", "quadrupole_coupling_size_MHz": 0.175, "highest_NQR_line_MHz": 0.133}, "H8": {"Vzz_1e21_V_per_m2": 2.65, "asymmetry": 0.07, "isotope": "2H", "quadrupole_coupling_size_MHz": 0.183, "highest_NQR_line_MHz": 0.141}, "O": {"Vzz_1e21_V_per_m2": -17.9, "asymmetry": 0.26, "isotope": "17O", "quadrupole_coupling_size_MHz": 11.1, "highest_NQR_line_MHz": 3.28}, "Cl1": {"Vzz_1e21_V_per_m2": 35.8, "asymmetry": 0.06, "Vzz_axis": "towards a neighbouring C", "isotope": "35Cl", "quadrupole_coupling_size_MHz": 70.7, "highest_NQR_line_MHz": 35.4}, "Cl2": {"Vzz_1e21_V_per_m2": 35.9, "asymmetry": 0.07, "Vzz_axis": "towards a neighbouring C", "isotope": "35Cl", "quadrupole_coupling_size_MHz": 70.9, "highest_NQR_line_MHz": 35.5}}}, "ground_state": {"method": "r²SCAN+rVV10", "program": "dft", "energy_above_hull_meV_per_atom": 156, "magnetic_order": "none"}, "notes_on_the_results": {"notes": ["By Löwdin's projections, Cl1's p orbital along the axis of Vzz holds 1.27 electrons, and the two across it 1.95 each on average; Cl2's p orbital along the axis of Vzz holds 1.27 electrons, and the two across it 1.95 each on average. These counts move charge from anions to cations, so they compare only between sites with like neighbours, and to about 0.03 electron. In our tests such counts followed large changes of a gradient, but not always those of about 10%.", "Where the asymmetry is near 1, Vzz's sign and axis say little.", "The remaining notes are on the crystal's structure and ground state.", "Its volume ends 9% smaller and its cell's c ends 6% shorter than in the measured structure from which it began. The calculation leaves out thermal and zero-point expansion."]}, "run_times": {"this_property": ["r²SCAN+rVV10 single point with electric field gradients (60 atoms, 60 k-points): 25 s on 16 vCPUs (Intel Xeon).", "r²SCAN+rVV10 single point (60 atoms, 60 k-points): 37 s on 16 vCPUs (Intel Xeon).", "Together these used 17 vCPU-minutes."]}}